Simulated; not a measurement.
{"material": "amorphous Si₈₃Zn₁₇ oxide", "nominal_atomic_percent": {"O": 64.66, "Si": 29.33, "Zn": 6.01}, "how_its_cells_were_made": "The learned potential PET-MAD-S 1.6 cooled 6 melts of about 99 atoms (starting temperature 4100 to 4400 K) at 91 to 98 K/ps, with its pressure corrected to DFT's, to 45% of their starting temperature, and then to 300 K in a few ps. VASP, in r²SCAN+rVV10 without spin, then relaxed each glass's atoms and volume at 0 K. Springs kept the hot anions from pairing. So fast a quench leaves more disorder than a real glass has, and the composition may really crystallise or unmix.", "cell": "Number 6 of 6. One cell's values scatter about the glass's.", "atoms_in_the_cell": {"O": 64, "Si": 29, "Zn": 6}, "structure": {"method": "A learned potential's quench, last relaxed in r²SCAN+rVV10 by our DFT code.", "cubic_cell_side_angstrom": 11.213, "positions_angstrom": {"O": [[10.38, 4.32, 2.46], [5.2, 2.77, 11.0], [8.26, 7.74, 1.39], [8.54, 8.97, 3.65], [4.69, 9.3, 9.76], [10.77, 2.01, 3.57], [1.88, 0.4, 0.95], [3.54, 4.74, 0.53], [10.34, 5.64, 9.15], [1.3, 0.13, 7.61], [3.56, 7.18, 10.73], [9.62, 11.17, 4.7], [0.31, 1.39, 10.07], [7.77, 4.87, 9.0], [5.6, 9.19, 7.0], [9.02, 0.64, 10.08], [6.61, 7.17, 3.34], [3.41, 9.35, 0.95], [3.46, 9.24, 5.61], [7.08, 1.18, 0.92], [4.93, 6.44, 8.22], [3.86, 10.96, 7.53], [6.33, 0.63, 9.86], [7.66, 10.02, 5.82], [5.49, 4.84, 2.87], [1.28, 10.64, 5.03], [5.18, 0.13, 5.28], [10.35, 4.69, 5.09], [2.06, 6.7, 1.59], [2.52, 1.66, 5.74], [7.79, 7.46, 10.06], [11.16, 1.52, 6.14], [3.7, 3.09, 3.94], [1.82, 8.4, 3.66], [9.64, 3.2, 9.98], [7.76, 10.22, 8.41], [8.36, 2.57, 2.72], [4.53, 0.43, 0.69], [7.42, 0.13, 3.38], [7.81, 7.78, 7.43], [9.35, 6.51, 3.45], [8.91, 2.48, 5.42], [0.9, 5.97, 3.72], [1.38, 5.65, 10.53], [10.21, 2.01, 1.0], [6.15, 3.35, 4.92], [5.79, 8.12, 0.6], [3.9, 4.21, 9.22], [2.29, 9.0, 8.35], [5.58, 5.88, 5.3], [10.83, 8.61, 8.43], [1.09, 3.93, 8.49], [5.68, 4.18, 7.33], [5.74, 2.11, 2.77], [7.91, 4.9, 6.03], [3.21, 4.93, 6.74], [1.06, 8.31, 6.16], [2.59, 0.1, 9.79], [2.55, 2.55, 10.76], [7.69, 9.85, 11.06], [3.34, 10.98, 3.03], [1.34, 6.58, 8.1], [9.71, 3.69, 7.51], [3.75, 6.66, 3.59]], "Si": [[0.78, 5.39, 9.04], [0.97, 8.12, 7.76], [9.94, 2.77, 2.39], [8.17, 7.55, 2.98], [4.37, 8.56, 11.12], [7.25, 9.27, 7.18], [9.21, 3.98, 5.98], [1.36, 0.64, 6.07], [2.64, 6.06, 0.23], [7.68, 10.94, 9.86], [1.81, 1.14, 10.74], [4.34, 4.95, 7.87], [2.17, 6.9, 3.17], [5.72, 1.25, 0.01], [7.19, 1.46, 2.5], [7.35, 8.29, 0.16], [10.57, 5.44, 3.65], [5.23, 3.41, 3.58], [10.01, 1.78, 10.63], [3.82, 3.55, 10.68], [2.57, 10.62, 8.38], [1.93, 9.14, 5.07], [6.33, 4.59, 5.92], [3.29, 10.89, 1.47], [4.59, 10.27, 6.24], [5.33, 6.23, 3.73], [10.05, 1.47, 4.91], [8.25, 10.36, 4.38], [9.25, 4.4, 8.97]], "Zn": [[6.83, 6.45, 8.64], [9.27, 7.76, 8.86], [2.96, 3.51, 5.67], [3.87, 1.06, 4.23], [0.16, 2.44, 8.0], [4.26, 8.17, 8.33]]}}, "density": {"method": "The volume that VASP's r²SCAN+rVV10 gave after the learned potential's quench.", "known_error": "It was 4% from the measured density (root mean square) in 45 oxide glasses and dense films.", "g_per_cm3": 2.63}, "thermal_conductivity": {"method": "Calculated by the harmonic theory of Allen and Feldman, in r²SCAN+rVV10 without spin, by our plane-wave PAW DFT code. That relaxed the cell's atoms again at its volume, to 0.003 eV/Å, and found its force constants by perturbation theory, at 500 eV and Γ. They were interpolated to 4×4×4 wavevectors, with the long-ranged forces of the Born charges. A mode's diffusivity sums its couplings to the others by the heat flux, and we gave that sum's delta function a Gaussian's standard deviation of 1.5 meV, which is four spacings of the lower half of the modes. The modes have Bose–Einstein statistics, and the structure is frozen at every temperature. Anharmonicity, the long free paths of sound waves, any electrons' heat and a film's interfaces are left out.", "known_error": "It usually reads low, and it failed its check on films. For about 55 bulk oxide glasses at room temperature, it gave a median 0.8 of the measured value, and 0.65 to 1.1 for eight in ten. About a quarter of those were measured as diffusivities, which we multiplied by our own heat capacities. For 19 oxide and nitride films the median was 0.8 too, but that range was 0.5 to 1.6, and it predicted the changes between one laboratory's films no better than assuming none. In–Zn and In–Ga–Zn oxides read 0.45 to 0.75, and no oxide of Hf or Zr could be checked. Other temperatures are nearly unchecked, and the cold values can be much lower still, as Si₃N₄'s was at 100 K.", "at_300_k_w_per_m_k": 0.912, "along_x_y_and_z_at_300_k_w_per_m_k": [0.866, 1.01, 0.864], "by_temperature_w_per_m_k": {"100 K": 0.469, "150 K": 0.643, "200 K": 0.762, "250 K": 0.848, "300 K": 0.912, "400 K": 1.0, "500 K": 1.06, "600 K": 1.09}}, "dielectric_response": {"method": "Perturbation theory in r²SCAN+rVV10 by our DFT code, on a shifted 2×2×2 mesh, with the ions' part from the harmonic modes at Γ. One soft mode can dominate that part in a cell.", "known_error": "These weren't themselves checked against measurements. In 356 oxide cells both constants were a median 2% above those of a method in VASP, whose static constant erred by about 25% against measured oxides. That one was 1.6 to 1.8 times too high for five of nine films with much La or Zr, and only 0.4 to 0.6 of the four highest measured constants, those of Nb₂O₅, SrTa₂O₆, LaLuO₃ and a bismuth borate.", "electronic_dielectric_constant": 2.33, "static_dielectric_constant": 5.51, "mean_born_charges_e": {"O": -1.66, "Si": 3.25, "Zn": 1.97}}, "run_times": ["r²SCAN+rVV10 relaxation, perturbation theory with a field and Allen–Feldman sums in our DFT code (99 atoms): 403 s on 16 vCPUs (AMD EPYC)."]}